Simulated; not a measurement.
{"formula": "NaBH4", "space_group": "P4_2/nmc", "property": "point defect", "of": {"defect": "Si on B's site"}, "method": {"name": "r²SCAN supercell at one k-point, searched from several starting structures in PBEsol, corrected for its size, and set against HSE06's band edges", "program": "VASP 6.6.1, with our DFT code for the band edges and the permittivity, and pydefect 0.10.1 for the correction"}, "notes": ["Charges from +1 to −1 were calculated, in a supercell of 96 atoms whose images lie 10.4 Å apart. There, at one mean-value k-point, away from Γ, VASP relaxed eleven defect structures with PBEsol, and then, with r²SCAN, the best at each charge that the defect held. A relaxation stops, often at its first step in the second functional, once it is predicted to gain under 4 meV more in the first or 8 meV in the second, and that gain is counted. One that runs out of steps may have up to 50 meV left. The size correction (after Kumagai and Oba) uses a static permittivity of 4.9 to 7.6 by axis.", "The remaining notes are on the crystal's structure and ground state.", "The gap in r²SCAN is typically 20 to 30% too narrow, by our tests."], "caution": "Some of these results are doubtful; see the notes after them.", "values": {"host_band_gap_eV": 7.62, "stable_charges": [1, 0, -1], "transition_levels": [{"charges": "+1/0", "above_valence_band_eV": 5.14, "below_conduction_band_eV": 2.47}, {"charges": "0/-1", "above_valence_band_eV": 5.15, "below_conduction_band_eV": 2.47}], "formation_energy_with_fermi_level_at_valence_band_top_eV": {"+1": -2.12, "0": 3.03, "-1": 8.18}, "formation_energy_with_fermi_level_in_mid_gap_eV": 1.69, "growth_for_these_energies": {"chemical_potentials_from_elements_at_0_K_eV": {"Si": -0.04, "B": -0.29}, "in_equilibrium_with": ["solid NaH from the Materials Project", "solid NaSi from the Materials Project", "solid Na₂B₁₂H₁₂ from the Materials Project"]}, "unpaired_electrons": {"+1": 0, "0": 1, "-1": 0}, "capture_of_a_carrier": {"charge_before": 0, "captures": "hole", "zero_phonon_line_eV": 5.15, "relaxation_energy_eV": 2.44, "mean_phonon_energy_meV": 96, "huang_rhys_factor": 25.3, "classical_barrier_to_nonradiative_capture_eV": 0.75, "emission_peak_if_radiative_eV": 2.71, "emission_width_at_300_K_eV": 1.17}}, "structure": {"origin_choice": 2, "cell": {"a": 4.294, "c": 5.803}, "sites": [["Na", "2a", 0.75, 0.25, 0.75], ["B", "2b", 0.75, 0.25, 0.25], ["H", "8g", 0.25, 0.5175, 0.6295]], "relaxed_in": "r²SCAN", "starting_structure": "a calculated one from the Materials Project"}, "ground_state": {"method": "r²SCAN", "program": "our DFT code", "energy_above_hull_meV_per_atom": 0, "magnetic_order": "none"}, "notes_on_the_results": {"notes": ["Aligned by the mean electrostatic potential, HSE06's valence-band top lies 0.55 eV below r²SCAN's, and its conduction-band bottom 0.25 eV above r²SCAN's, whose gap is 6.82 eV with the supercell's settings. Unless it is said below, a deep level stays put while those edges move, so its depth changes by that edge's shift.", "At a charge of +1, it has 4 H at 1.47 Å, where B had 4 H at 1.22 Å. At a charge of 0, with one unpaired electron and 80% of the atoms' spin on one Si and two H, it has 4 H at 1.51 to 1.59 Å, where B had 4 H at 1.22 Å, and 2 H atoms have moved 0.7 to 0.8 Å off their sites. At a charge of −1, it has 4 H at 1.54 to 1.68 Å, where B had 4 H at 1.22 Å, and 2 H atoms have moved 1.1 to 1.2 Å off their sites.", "By these energies the crystal can't form from H₂ at 1000 K and 1 bar (−0.71 eV for H), so the growth that needs the least of that gas is taken, whether or not it is the best.", "At a charge of 0 the defect can capture a hole from the valence-band top, which frees 5.15 eV. The atoms then move, by 2.2 amu^½ Å in mass-weighted distance, and give 2.44 eV to phonons, so the emission peaks at 2.71 eV. Of that relaxation, 0.50 eV is the correction for the cell's size, mostly for the ions' polarisation beyond it. The motion and its forces are only those within the cell. By the forces that set off that motion, the phonons' mean energy is 96 meV, and so the Huang–Rhys factor is 25. That makes the band 1.14 eV wide at half its height in the cold, and 1.17 eV at 300 K. The two states' parabolas cross 0.75 eV up, which is the classical barrier to capture without light. Any error in HSE06's gap passes into these energies. Stiff modes rule the phonons' mean energy, so the Huang–Rhys factor is a lower bound. The hole is taken from its band's edge, though by this method it first traps itself in this crystal, by 1.46 eV, which would lower the zero-phonon line by as much. In our tests in GaN, this method's emission peaks were 0.15 to 0.9 eV too low.", "At a charge of −1 at least one starting structure didn't settle, or rearranged the whole cell, and is left out.", "With the Fermi level less than 2.12 eV above the valence-band top its energy is below zero, so it would form until it had pushed the Fermi level back. The supercell's shape and volume were held, and the strain around this Si reaches its images, so the formation energies may be too high or too low.", "The charge 0 is stable by only 0.01 eV, which is within this method's error, so it may not be stable at all. Only the nearest neighbours are listed, so longer bonds may be left out. HSE06 often makes so wide a gap too narrow, by a few tenths of an eV or, in the widest, by over 2 eV, so levels may lie further from one edge or both than is given, and one just inside the true gap may be missed. The edges' error also passes into the formation energies of charged states, and of those with a shallow or localised carrier.", "The remaining notes are on the crystal's structure and ground state.", "The crystal's relaxation began in space group P-42_1c with 12 atoms in the primitive cell, and ended within 0.03 Å of the higher symmetry of space group P4_2/nmc."], "on_the_method": {"known_error": "Twenty donors' levels were 0.15 eV from measured ones on average, but the seven deeper than 0.1 eV were 0.4 off and the worst 1.4; formation energies were 0.5 eV off for Schottky and Frenkel pairs, nearly all in halides, and a like calculation of neutral oxygen vacancies was 0.8 eV off."}}, "run_times": {"this_property": ["Our DFT code, r²SCAN single point, 2 runs (12 atoms): 4 s (96 k-points) and 6 s (360 k-points) on 4 vCPUs (Intel Xeon).", "Our DFT code, HSE06 single point with band energies (12 atoms, 54 k-points, bands at 4 k-points): 17 s on 16 vCPUs (AMD EPYC).", "Our DFT code, r²SCAN single point with band energies (12 atoms, 245 k-points, bands at 4 k-points): 5 s on 4 vCPUs (Intel Xeon).", "Our DFT code, r²SCAN DFPT Γ-point phonons, permittivity and Born charges with their ground state (12 atoms, 96 k-points, further k-points of its own for the field's response): 15 s on 16 vCPUs (AMD EPYC).", "pydefect, finite-size charge corrections, 12 runs: 2 to 4 s each on 4 vCPUs (AMD EPYC), summing to 31 s.", "Its runs, timed or not, include those on the perfect crystal, and any on an element, but not those behind its hull of competing phases."]}}